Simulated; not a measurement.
{"formula": "Ac3Pa2N5S2", "space_group": "I4/mmm", "property": "refractive index and optical absorption", "method": {"name": "r²SCAN with spin–orbit coupling, by independent particles, with the shift that would give HSE06's gap without the coupling, and without excitons, local fields or phonons", "program": "dft", "known_error": "In our tests it missed 15 measured gaps of compounds of Tl, Pb or Bi by 0.4 eV on average, mostly too low, and eight refractive indices were 4% too high."}, "notes": ["Each transition is smeared by 0.1 eV, which limits how well an onset is placed.", "The remaining notes are on the crystal's structure and ground state.", "Few compounds of Pa have been made, so a missing competing phase is likelier than usual.", "The gap in r²SCAN is typically 20 to 30% too narrow, by our tests.", "With spin–orbit coupling a gap in r²SCAN is usually too narrow, so it needn't be nearer the real one than the gap without."], "caution": "Some of these results are doubtful; see the notes after them.", "values": {"refractive_index_at_long_wavelengths": 2.6, "electronic_permittivity": 6.75, "refractive_index_at_589_nm": 2.75, "refractive_index_at_589_nm_by_polarisation": {"across c": 2.77, "along c": 2.71}, "birefringence_at_long_wavelengths": 0.042, "birefringence_at_589_nm": 0.058, "abbe_number": null, "onset_of_direct_absorption_at_1_per_μm_eV": 2.87, "onset_above_band_gap_eV": 1.41, "onset_of_direct_absorption_at_10_per_μm_eV": 3.95, "direct_absorption_at_589_nm_per_μm": 0.063, "efficiency_of_an_ideal_solar_cell_0.5_μm_thick_by_direct_absorption_percent": 5.8}, "structure": {"cell": {"a": 4.415, "c": 24.79}, "sites": [["Ac", "2a", 0, 0, 0], ["Ac", "4e", 0, 0, 0.1707], ["Pa", "4e", 0, 0, 0.4106], ["N", "2b", 0, 0, 0.5], ["N", "8g", 0, 0.5, 0.0977], ["S", "4e", 0, 0, 0.295]], "relaxed_in": "r²SCAN", "starting_structure": "a calculated one from the Alexandria database"}, "ground_state": {"method": "r²SCAN", "program": "dft", "energy_above_hull_meV_per_atom": 33, "magnetic_order": "none"}, "notes_on_the_results": {"notes": ["Every transition is moved up by 0.73 eV, which without the coupling would make the least direct gap 1.94 eV, as in HSE06. The coupling narrows r²SCAN's least direct gap by 0.49 eV, to 0.73 eV, which the shift makes 1.46 eV. It narrows r²SCAN's band gap by 0.49 eV, and the same change turns the 1.94 eV in HSE06 into 1.46 eV.", "Direct absorption that is under 1 per μm, but can still matter in a thick piece, begins at the least direct gap of 1.46 eV. The absorption at 589 nm is rough: near that height above the edge, a sum on this k-mesh without the coupling is up to 100% off the converged absorption. The absorption that is given below without the coupling is the converged one.", "Some polarisation reaches 1 per μm at 2.80 eV, and at 2.96 eV all of them do, a spread of 0.15 eV. By axis, it is first reached at 2.80 eV across c and 2.96 eV along c.", "Up to 8 eV, the mean ε₂, smoothed by 0.1 eV, has a peak of 10 at 5.6 eV.", "Light of 589 nm lies above the direct gap, so the index there is the real part of a complex one, which we haven't tested and which can change fast with the wavelength. The mean index rises by 0.1196 from 656 to 486 nm, for an Abbe number of 14.7, which doesn't count, since the crystal absorbs at or near those wavelengths.", "Sunlight (AM1.5G) offers 30.6 mA/cm² above the band gap of 1.46 eV, of which a film 500 nm thick on a mirror, with no reflection at its front, absorbs 5.7. With only the radiative loss of a perfect absorber with that gap, a film's efficiency would be 5.8%. That is as uncertain as the absorption near the edge.", "Without the coupling, by the same functional and shift, absorption would reach 1 per μm at 3.15 eV, which is 1.21 eV above its band gap of 1.94 eV; the spread between polarisations would be 0.32 eV; at 589 nm the absorption would be 0.02 per μm and the index 2.75; a film's efficiency would be 4.4%.", "The shift exceeds the unshifted direct gap with the coupling, so the strength of the absorption near the edge is uncertain. r²SCAN misplaces the f levels of Pa, so the transitions from or to them are unreliable."]}, "run_times": {"this_property": ["r²SCAN single point (12 atoms, 49 k-points): 15 s on 4 vCPUs (Intel Xeon).", "HSE06 single point (12 atoms, 72 k-points): 1.8 min on 16 vCPUs (Intel Xeon).", "r²SCAN+SOC single point with band energies (12 atoms, 49 k-points, with a search for the band edges over many further k-points): 2.6 min on 16 vCPUs (Intel Xeon).", "r²SCAN+SOC single point with independent-particle optics (12 atoms, 243 k-points, 6,561-point k-mesh for the optics, 214 empty bands): 39 min on 32 vCPUs (AMD EPYC).", "r²SCAN single point with independent-particle optics (12 atoms, 243 k-points, 6,561-point k-mesh for the optics, 107 empty bands): 5.0 min on 16 vCPUs (Intel Xeon).", "r²SCAN single point with independent-particle optics (12 atoms, 100 k-points, 107 empty bands, k·p interpolation between the k-points): 8.1 min on 4 vCPUs (Intel Xeon).", "Together these used 24 vCPU-hours."]}}